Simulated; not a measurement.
{"formula": "Ca3Ni4Si4", "space_group": "Immm", "property": "relaxed structure and formation energy", "method": {"name": "r²SCAN", "program": "dft", "known_error": "On alloys and other crystals with few anions or none in our tests, it missed measured formation enthalpies by 0.05 eV per atom and volumes by 1.5% on average. Its competing phases and elements may have used any of our builds. Put on one zero, their energies agreed within 0.13 meV per atom in nine of ten, but about one magnetic run in fifty ended in another state."}, "notes": ["A learned potential took the relaxation's first steps, and DFT finished it. No distortion of lower symmetry was looked for, except any that an order of spins or orbitals brings, so the crystal may be unstable against one.", "The hull is built from a list of measured and predicted phases of these elements, in the same method. Most of those were relaxed by a learned potential and then loosely by DFT, which in a few left the potential's cell as it was.", "In our tests the cohesive energies of 22 transition metals missed by 0.4 eV per atom on average, and a compound carries its elements' errors in proportion.", "The states at the Fermi level are averaged over about 0.1 eV.", "A label such as Ca1 counts that element's sites, in the structure's order.", "The formation energy is relative to fcc Ca, ferromagnetic fcc Ni and diamond Si."], "caution": "Some of these results are doubtful; see the notes after them.", "structure": {"cell": {"a": 3.978, "b": 4.143, "c": 22.844}, "sites": [["Ca", "2a", 0, 0, 0], ["Ca", "4j", 0.5, 0, 0.148], ["Ni", "4i", 0, 0, 0.2479], ["Ni", "4j", 0.5, 0, 0.3989], ["Si", "4i", 0, 0, 0.4485], ["Si", "4j", 0.5, 0, 0.2983]], "relaxed_in": "r²SCAN", "before_relaxation": {"source": "a calculated one from the Alexandria database", "space_group": "Immm", "cell": {"a": 4.026, "b": 4.158, "c": 22.897}, "sites": [["Ca", "2a", 0, 0, 0], ["Ca", "4j", 0.5, 0, 0.1479], ["Ni", "4i", 0, 0, 0.2483], ["Ni", "4j", 0.5, 0, 0.3994], ["Si", "4i", 0, 0, 0.4483], ["Si", "4j", 0.5, 0, 0.2987]]}}, "values": {"formation_energy_eV_per_atom": -0.582, "energy_above_hull_meV_per_atom": 40, "cohesive_energy_eV_per_atom": 4.54, "band_gap_eV": 0.0, "states_at_fermi_level_per_eV_per_atom": 0.46, "unenhanced_sommerfeld_coefficient_mJ_per_K2_per_mol_of_atoms": 1.08, "density_g_per_cm3": 4.12, "volume_Å3_per_atom": 17.11, "magnetic_order": "none", "dimensions_of_bonding": 3, "is_polar": false, "nearest_neighbours_Å": {"Ni–Si": 2.29, "Ca–Si": 3.02, "Ca–Ni": 3.03}, "neighbours": {"Ca1": "4 Ni at 3.10 Å and 8 Si at 3.10 Å", "Ca2": "6 Si (2 at 3.02 and 4 at 3.12 Å) and 8 Ni (2 at 3.03, 4 at 3.06 and 2 at 3.15 Å) [1 more Si at 3.44 Å]", "Ni1": "4 Si (2 at 2.30 and 2 at 2.33 Å), 4 Ni at 2.87 Å and 4 Ca (2 at 3.03 and 2 at 3.15 Å)", "Ni2": "3 Si (2 at 2.29 and 1 at 2.30 Å) and 6 Ca (4 at 3.06 and 2 at 3.10 Å)", "Si1": "2 Ni at 2.29 Å, 1 Si at 2.35 Å and 6 Ca (2 at 3.02 and 4 at 3.10 Å)", "Si2": "5 Ni (3 at 2.30 and 2 at 2.33 Å) and 4 Ca at 3.12 Å [1 more Ca at 3.44 Å]"}, "shortest_distances_of_other_pairs_Å": {"Ca–Ca": 3.92}, "lowest_mixture_of_other_formulas": [{"formula": "CaNiSi", "space_group": "P2_1/c", "share_of_atoms": 0.545, "formation_energy_eV_per_atom": -0.596, "structure_is_by_analogy": true}, {"formula": "CaNi2Si2", "space_group": "I4/mmm", "share_of_atoms": 0.455, "formation_energy_eV_per_atom": -0.653, "structure_is_from": "the Materials Project"}], "energy_above_that_mixture_meV_per_atom": 40}, "notes_on_the_results": {"notes": ["Another structure of this formula, one from Alexandria in space group I-43m, lies 32 meV per atom below the crystal. That structure has a formation energy of −0.614 eV per atom and 16.7 Å³ per atom, and is listed with 11 atoms in its primitive cell. On its own mesh of k-points, that structure's gap is zero in r²SCAN.", "No lower state came from starting with parallel or opposed spins."]}, "run_times": {"relaxation_and_ground_state": ["The learned potential PET-OMat, first guess at the structure, which DFT may not use (11 atoms): 8 s on 4 vCPUs (Intel Xeon).", "r²SCAN single point, 8 runs (11 atoms): from 14 s (49 k-points, spin-polarised) to 56 s (200 k-points, spin-polarised, light settings) on 4 vCPUs, summing to 4.1 min.", "r²SCAN single point, 3 runs: from 9 s (11 atoms, 560 k-points) to 12 s (22 atoms, 100 k-points, spin-polarised, light settings) on 16 vCPUs (AMD EPYC), summing to 33 s.", "r²SCAN relaxation (11 atoms, 200 k-points, 5 steps): 11 s on 16 vCPUs (Intel Xeon).", "r²SCAN single point with band energies (11 atoms, 240 k-points, bands at 206 k-points): 24 s on 16 vCPUs (Intel Xeon).", "Together these used 35 vCPU-minutes."]}}